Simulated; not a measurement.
{"formula": "Th3Ni2B2C3", "space_group": "I4/mmm", "property": "electric field gradients and quadrupole couplings", "method": {"name": "r²SCAN", "program": "our DFT code", "known_error": "In our tests on 74 crystals, 83 quadrupole couplings of various elements lay typically 10% from the measured ones, and within 25% four times in five, though small ones can be far off."}, "notes": ["The gradients are for atoms at rest. Vzz is the tensor's principal value of largest size. A coupling is the size of eQVzz/h, for the isotope's tabulated quadrupole moment Q (Stone, IAEA, INDC(NDS)-0833, 2021). A site's number counts its element's sites in the structure's order.", "Spin–orbit coupling is left out, which can move the gradients at and beside Th. In our tests it moved some heavy elements' by next to nothing, and Bi's in Bi₂Se₃ by over half.", "The gradient at Ni is less sure than the known error says. In our repeats of gradients over 0.3 × 10²¹ V/m² that passed our other checks, our DFT code's and VASP's sizes differed by over a quarter at 17 of 48 sites of Ni and 12 of 44 of Ir, against 4% of all others.", "We haven't compared a gradient at Th1 and Th2 with measurement, so the known error doesn't cover it."], "values": {"sites": {"Th1": {"Vzz_1e21_V_per_m2": -11.5, "asymmetry": 0.0, "isotope": "229Th", "quadrupole_coupling_size_MHz": 867, "highest_NQR_line_MHz": 260}, "Th2": {"Vzz_1e21_V_per_m2": 15.0, "asymmetry": 0.0, "isotope": "229Th", "quadrupole_coupling_size_MHz": 1130, "highest_NQR_line_MHz": 339}, "Ni": {"Vzz_1e21_V_per_m2": 4.19, "asymmetry": 0.0, "isotope": "61Ni", "quadrupole_coupling_size_MHz": 16.4, "highest_NQR_line_MHz": 8.2}, "B": {"Vzz_1e21_V_per_m2": -1.39, "asymmetry": 0.0, "Vzz_axis": "along c (towards a neighbouring C)", "isotope": "11B", "quadrupole_coupling_size_MHz": 1.37, "highest_NQR_line_MHz": 0.684}, "C1": {"Vzz_1e21_V_per_m2": -0.09, "asymmetry": 0.0}, "C2": {"Vzz_1e21_V_per_m2": -1.21, "asymmetry": 0.0}}}, "structure": {"cell": {"a": 3.776, "c": 20.26}, "sites": [["Th", "2a", 0, 0, 0], ["Th", "4e", 0, 0, 0.3671], ["Ni", "4d", 0, 0.5, 0.25], ["B", "4e", 0, 0, 0.2016], ["C", "2b", 0, 0, 0.5], ["C", "4e", 0, 0, 0.1258]], "relaxed_in": "r²SCAN", "starting_structure": "a calculated one, made by putting other elements into a structure from the Materials Project or the Crystallography Open Database and relaxing it with the learned potential PET-OMat"}, "ground_state": {"method": "r²SCAN", "program": "our DFT code", "energy_above_hull_meV_per_atom": 7, "magnetic_order": "none"}, "notes_on_the_results": {"notes": ["By Löwdin's projections, B's p orbital along the axis of Vzz holds 0.95 electrons, and the two across it 0.86 each on average. These counts move charge from anions to cations, so they compare only between sites with like neighbours, and to about 0.03 electron. In our tests an imbalance of under 0.2 electron followed the gradient poorly.", "At Th1, Th2, Ni, C1 and C2, a coarser mesh of k-points may change the gradient by up to a quarter, or by 0.04 × 10²¹ V/m² where it is small."]}, "run_times": {"this_property": ["Our DFT code, r²SCAN single point with electric field gradients, 2 runs (10 atoms): 14 s (1,600 k-points) and 28 s (2,700 k-points) on 16 vCPUs (Intel Xeon).", "Our DFT code, r²SCAN single point (10 atoms, 675 k-points): 42 s on 4 vCPUs (Intel Xeon).", "Together these used 14 vCPU-minutes."]}}